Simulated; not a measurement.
{"series": "Co(CO)2* → Co(CO)* + CO*, on the clean faces of conductors", "what_changes": "the face", "about": "These values are gathered from the members' own records, and the series may have further members that aren't given here. A pair of members is compared in the methods that have both. The methods disagree on it if two put it in opposite orders, each by more than any stated margin, and it's otherwise too close to tell if one is within that margin. Signs are counted likewise. A percentage is null where the mean size is within the margin. Agreement between methods doesn't show that they're right.", "quantities": [{"quantity": "the reaction's energy, in eV", "methods_and_checks": ["Plane-wave PAW DFT. rev-vdW-DF2 made the structures and vibrations, from starts that learned potentials proposed, and r²SCAN+rVV10, optB88-vdW and RPBE are single points on those structures. optB88-vdW is close kin to rev-vdW-DF2, so their agreement shows little, and RPBE has no dispersion, so it binds large fragments too weakly. A star marks what is adsorbed. Each fragment is alone in its cell on a clean face, where a film that grows is crowded and rough. Energies are electronic, with no zero-point energy unless they say so. Against 9 binding energies of H, O and small molecules on Ru, Rh and Ir, derived from measurements, the mean absolute error was 0.33 eV (29% of the mean size) in rev-vdW-DF2, 0.49 (43%) in r²SCAN+rVV10, 0.33 (29%) in optB88-vdW and 0.29 (25%) in RPBE. In rev-vdW-DF2, all of them were too strong. RPBE's error is mostly that of NH₃ and two alkanes, which it binds too weakly or not at all. In rev-vdW-DF2, 7 differences between them of over 0.2 eV (0.61 on average) were 25% off, and 100% had the right sign. So rev-vdW-DF2 missed our pass mark (0.2 eV and 25%, with differences under 50% off and 85% right in sign). Trends between faces are barely tested. No measured case had a halogen, a precursor or a large ligand, or was on Mo or a compound. In all 26 whole reactions that were checked against tabulated enthalpies (of metal halides, carbonyls and RuO₄), all four methods put the way from the gaseous precursor to the film too far uphill, by a mean 1.6 to 1.9 eV a molecule (47% to 57% of the mean size). Their spread doesn't show this error, and how it's shared among the steps is unknown."], "members": [{"member": "Co(0001)", "note": "Co(CO)* has a ligand that touches its Co only by another atom than the usual C, which is 2.40 Å away.", "rev-vdW-DF2": 0.17, "r²SCAN+rVV10": 0.16, "RPBE": 0.16}, {"member": "CoAl(110)", "note": "Co(CO)2* has a ligand that touches its Co only by another atom than the usual C, which is 2.47 Å away. Co(CO)2* has a moment, but r²SCAN+rVV10 would make the whole slab a magnet. So that method ran without spin, and its energy includes rev-vdW-DF2's change with spin, of -0.15 eV. Co(CO)* has a moment, but r²SCAN+rVV10 would make the whole slab a magnet. So that method ran without spin, and its energy includes rev-vdW-DF2's change with spin, of -0.35 eV.", "rev-vdW-DF2": 0.15, "optB88-vdW": 0.09, "RPBE": -0.08}, {"member": "CoSi(100)", "note": "Co(CO)* has a moment, but r²SCAN+rVV10 would make the whole slab a magnet. So that method ran without spin, and its energy includes rev-vdW-DF2's change with spin, of -0.05 eV.", "rev-vdW-DF2": 0.09, "r²SCAN+rVV10": 0.05, "optB88-vdW": 0.11, "RPBE": 0.04}, {"member": "CoSi₂(110)", "rev-vdW-DF2": -1.37, "r²SCAN+rVV10": -1.51, "optB88-vdW": -1.23, "RPBE": -1.32}, {"member": "CoSi₂(111)", "rev-vdW-DF2": -0.4, "r²SCAN+rVV10": -0.49, "optB88-vdW": -0.44, "RPBE": -0.55}]}, {"quantity": "the barrier, as the rise from the reactants to the highest of them, the top and the products, in eV", "methods_and_checks": ["Plane-wave PAW DFT. rev-vdW-DF2 made the structures and vibrations, from starts that learned potentials proposed, and r²SCAN+rVV10, optB88-vdW and RPBE are single points on those structures. optB88-vdW is close kin to rev-vdW-DF2, so their agreement shows little, and RPBE has no dispersion, so it binds large fragments too weakly. A star marks what is adsorbed. Each fragment is alone in its cell on a clean face, where a film that grows is crowded and rough. Energies are electronic, with no zero-point energy unless they say so. Against 15 barriers of small molecules on Ru, Rh, Ir and NiAl, derived from measurements (three are those of functionals that match molecular beams, one of them RPBE), the mean absolute error was 0.41 eV (46% of the mean size) in rev-vdW-DF2, 0.50 (55%) in r²SCAN+rVV10, 0.35 (39%) in optB88-vdW and 0.16 (18%) in RPBE. On average rev-vdW-DF2 put the 7 from the gas 0.56 eV (77%) too low, the 5 splittings on the surface 0.29 eV (31%) too low and the 3 recombinations 0.28 eV (22%) too high. In rev-vdW-DF2, 29 differences between them of over 0.2 eV (0.87 on average) were 58% off, and 86% had the right sign. So rev-vdW-DF2 missed our pass mark (0.2 eV and 25%, with differences under 50% off and 85% right in sign). RPBE met it. Trends between faces are barely tested. No measured case had a halogen, a precursor or a large ligand, or was on Mo or a silicide. In all 26 whole reactions that were checked against tabulated enthalpies (of metal halides, carbonyls and RuO₄), all four methods put the way from the gaseous precursor to the film too far uphill, by a mean 1.6 to 1.9 eV a molecule (47% to 57% of the mean size). Their spread doesn't show this error, and how it's shared among the steps is unknown."], "members": [{"member": "Co(0001)", "note": "Co(CO)* has a ligand that touches its Co only by another atom than the usual C, which is 2.40 Å away.", "rev-vdW-DF2": 0.28, "r²SCAN+rVV10": 0.21, "optB88-vdW": 0.29, "RPBE": 0.26}, {"member": "CoAl(110)", "note": "Co(CO)2* has a ligand that touches its Co only by another atom than the usual C, which is 2.47 Å away. Co(CO)2* has a moment, but r²SCAN+rVV10 would make the whole slab a magnet. So that method ran without spin, and its energy includes rev-vdW-DF2's change with spin, of -0.15 eV. Co(CO)* has a moment, but r²SCAN+rVV10 would make the whole slab a magnet. So that method ran without spin, and its energy includes rev-vdW-DF2's change with spin, of -0.35 eV. The top has a moment, but r²SCAN+rVV10 would make the whole slab a magnet. So that method ran without spin, and its energy includes rev-vdW-DF2's change with spin, of -0.11 eV. The top has a moment in RPBE that differs from rev-vdW-DF2's by over 2 μB, so that energy may include the slab's own magnetism.", "rev-vdW-DF2": 0.57, "r²SCAN+rVV10": 0.49, "optB88-vdW": 0.56, "RPBE": 0.57}, {"member": "CoSi(100)", "note": "In DFT a rough band between a minimum of the reactants and one of the products showed no saddle above both, so the top is the highest minimum on it. Co(CO)* has a moment, but r²SCAN+rVV10 would make the whole slab a magnet. So that method ran without spin, and its energy includes rev-vdW-DF2's change with spin, of -0.05 eV. The top has a moment, but r²SCAN+rVV10 would make the whole slab a magnet. So that method ran without spin, and its energy includes rev-vdW-DF2's change with spin, of -0.00 eV.", "r²SCAN+rVV10": 0.36, "optB88-vdW": 0.35, "RPBE": 0.32}, {"member": "CoSi₂(110)", "note": "In DFT a rough band between a minimum of the reactants and one of the products showed no saddle above both, so the top is the highest minimum on it.", "rev-vdW-DF2": 0.12, "r²SCAN+rVV10": 0.19, "optB88-vdW": 0.22, "RPBE": 0.22}, {"member": "CoSi₂(111)", "rev-vdW-DF2": 0.05, "r²SCAN+rVV10": 0.02, "optB88-vdW": 0.04, "RPBE": 0.03}]}]}